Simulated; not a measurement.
{"step": "CCO* → C2* + O*", "face": "Ru(10-15)", "about": "Part of a network of reactions for the thermal atomic layer deposition of Ru on itself. The slab was cut from the crystal at rev-vdW-DF2's lattice (a = 2.711, c = 4.276 Å), and is 7.2 Å thick, with its lowest 50% of atoms held. It has narrow (0001) terraces, between steps of both close-packed sorts. In rev-vdW-DF2's tests of this slab with Cl, CO and an adatom, a finer k-mesh than the energies' moved an energy of adsorption by up to 0.01 eV (0.6%), a wider cell (where the site was the same) by 0.01 eV (0.6%), and more held layers by 0.13 eV (7.0%), where the percentages are of those energies' mean size.", "method": "Plane-wave PAW DFT in our DFT code. rev-vdW-DF2 made the structures and vibrations, from starts that learned potentials proposed, and r²SCAN+rVV10, optB88-vdW and RPBE are single points on those structures. optB88-vdW is close kin to rev-vdW-DF2, so their agreement shows little, and RPBE has no dispersion, so it binds large fragments too weakly. A star marks what is adsorbed. Each fragment is alone in its cell on a clean face, where a film that grows is crowded and rough. Energies are electronic, with no zero-point energy unless they say so. The slab is Ru80, with its lowest 40 atoms held, in a cell of 1.35 nm² by 22.5 Å, with a dipole correction. Its k-mesh is 2×2 shifted for structures and 3×3 for energies, which are extrapolated from a Gaussian smearing of 0.2 eV. Each energy had a search for lower electronic states. rev-vdW-DF2's also tested for a magnet, and the other methods have spin only where it found one. Wavenumbers are with the slab held still, so by the reduced mass the stretch of a bond to one of its atoms is too low, by up to about half where that atom is much the lighter. Reactants and products are each at their lowest found, and apart, from runs that aren't among those timed here. Atoms count as bonded within 1.22 times the sum of their covalent radii plus 0.1 Å, and hollows of different stacking aren't told apart.", "search": "The learned potential PET-MAD began 18 scans and 40 guesses with the bonds half made, and refined the lowest, which it also tried at 24 other places. Another learned potential climbed from 32 copies of the lowest tops. DFT tried 4 of the lowest paths, and a lower one may exist. Moves between sites and conformers are taken to be faster than the step. One calculator jumped between all these structures, which is the likely cause of any warning on its trajectory's energy.", "known_errors": ["Against 15 barriers of small molecules on Ru, Rh, Ir and NiAl, derived from measurements (three are those of functionals that match molecular beams, one of them RPBE), the mean absolute error was 0.41 eV (46% of the mean size) in rev-vdW-DF2, 0.50 (55%) in r²SCAN+rVV10, 0.35 (39%) in optB88-vdW and 0.16 (18%) in RPBE. On average rev-vdW-DF2 put the 7 from the gas 0.56 eV (77%) too low, the 5 splittings on the surface 0.29 eV (31%) too low and the 3 recombinations 0.28 eV (22%) too high. In rev-vdW-DF2, 29 differences between them of over 0.2 eV (0.87 on average) were 58% off, and 86% had the right sign. So rev-vdW-DF2 missed our pass mark (0.2 eV and 25%, with differences under 50% off and 85% right in sign). RPBE met it. Trends between faces are barely tested. No measured case had a halogen, a precursor or a large ligand, or was on Mo or a silicide.", "No measured case had B, Si, P, a bare cluster or a C–C scission, and the error in an energy of formation grows with each atom.", "A random 162 steps were searched again on PET-MAD alone, about three times as hard and from another seed. In rev-vdW-DF2 its top was over 0.1 eV lower (about 14% of a typical barrier) in 24, and that much higher in 11. Only 10 of the lower ones were converged saddles that lead to the products, and those were at most 0.5 eV lower.", "As a test of the program alone, VASP made r²SCAN+rVV10 single points on the same structures for 1099 steps of smaller fragments without spin. Its barriers differed from our DFT code's by a mean 0.004 eV (0.6% of their mean size), and by at most 0.03."], "outcome": "The top is a saddle that was converged on DFT's forces, with a negative curvature along its mode. DFT relaxations from its two sides gave the structures before and after it. Those could stop at 0.05 eV/Å, so either may be a shelf and no true minimum.", "top_above_the_reactants_eV": {"rev-vdW-DF2": 1.14, "r²SCAN+rVV10": 1.22, "optB88-vdW": 1.14, "RPBE": 1.16, "range": "0.08 eV, 7% of their mean size (0.08 eV without RPBE)"}, "reaction_energy_eV": {"rev-vdW-DF2": -0.94, "r²SCAN+rVV10": -1.05, "optB88-vdW": -0.93, "RPBE": -0.85, "range": "0.20 eV, 21% of their mean size (0.12 eV without RPBE)", "signs": "agree"}, "rates": {"about": "By transition-state theory, at kT/h over the highest in free energy of the top and the two sides, with no tunnelling, diffusion or count of equivalent paths. Where two fragments meet, a constant is per site, and is to be multiplied by both coverages. The adsorbate's atoms vibrate harmonically on a rigid slab, with imaginary modes and those under 50 cm⁻¹ raised to that, which understates the entropy of what is loosely bound.", "°C": [200, 300, 400], "forward": {"rev-vdW-DF2_zero_point_change_to_the_top_eV": -0.05, "rev-vdW-DF2_prefactor_over_the_top_at_300_°C_per_s": "9.8e+12", "log10_rate_constant_per_s": {"rev-vdW-DF2": [1.3, 3.4, 4.9], "r²SCAN+rVV10": [0.5, 2.7, 4.3], "optB88-vdW": [1.4, 3.5, 4.9], "RPBE": [1.1, 3.2, 4.7], "range": [0.9, 0.8, 0.6], "range_without_RPBE": [0.9, 0.8, 0.6]}}, "backward": {"rev-vdW-DF2_zero_point_change_to_the_top_eV": -0.02, "rev-vdW-DF2_prefactor_over_the_top_at_300_°C_per_s": "7.8e+12", "log10_rate_constant_per_s": {"rev-vdW-DF2": [-9.1, -5.3, -2.5], "r²SCAN+rVV10": [-11.1, -6.9, -3.9], "optB88-vdW": [-9.0, -5.1, -2.4], "RPBE": [-8.4, -4.7, -2.1], "range": [2.7, 2.2, 1.8], "range_without_RPBE": [2.1, 1.8, 1.5]}}}, "in_rev-vdW-DF2": {"apart": {"CCO*": "C to 3 Ru; C to 2 Ru; O to 1 Ru", "C2*": "C to 3 Ru; C to 4 Ru", "O*": "O to 2 Ru"}, "along_the_path": {"before": {"eV_against_the_top_on_the_structures_mesh": -1.14, "parting_C2–O3_Å": 1.29, "bonded": "C to 3 Ru; C to 2 Ru; O to 1 Ru"}, "top": {"eV_against_the_top_on_the_structures_mesh": 0.0, "parting_C2–O3_Å": 1.93, "bonded": "C to 3 Ru (×2); O to 1 Ru"}, "after": {"eV_against_the_top_on_the_structures_mesh": -1.74, "parting_C2–O3_Å": 3.35, "bonded": "C to 3 Ru; C to 4 Ru; O to 2 Ru"}}, "at_the_top": {"bonds_to_the_slab_Å": {"C1–Ru(s)": [1.98, 2.1, 2.12], "C2–Ru(s)": [1.95, 2.35, 2.46], "O3–Ru(s)": [1.79]}, "own_bonds_Å": {"C1–C2": 1.37}, "bader_charge_e": -1.34, "bader_charges_e": {"C1": -0.49, "C2": -0.19, "O3": -0.66}, "work_function_eV": {"clean": 4.87, "with_it": 5.2}, "d_band_centre_of_the_bonded_atoms_when_clean_eV": -1.45, "largest_move_of_a_slab_atom_Å": 0.13, "wavenumbers_cm-1": "469i 157 230 294 375 421 593 686 1284", "structure_Å": "C1 0.00 0.00 0.01; C2 1.18 0.45 0.55; O3 2.09 -0.93 1.55; Ru(s) 0.28 1.46 -1.50; Ru(s) 0.58 -1.35 -1.49; Ru(s) -1.86 -0.19 -0.64; Ru(s) 2.56 1.67 -0.08; Ru(s) 2.89 -1.04 -0.06"}}, "run_times": ["a search for a fragment's poses with the learned potential PET-MAD (83 atoms): 474 s on 16 vCPUs (Intel Xeon).", "a search for a step's saddles with the learned potential PET-MAD (83 atoms): 633 s on 16 vCPUs (Intel Xeon).", "rev-vdW-DF2 search for a saddle and its ends in our DFT code, with the learned potential PET-MAD choosing the steps, 2 runs (83 atoms): 2,049 to 2,534 s each on 16 vCPUs (Intel Xeon).", "rev-vdW-DF2 relaxation of a slab in our DFT code (80 atoms): 45 s on 16 vCPUs (AMD EPYC).", "rev-vdW-DF2 single point on a slab in our DFT code, with a search for lower electronic states, 3 runs (80 to 83 atoms): 29 to 538 s each on 16 vCPUs (AMD EPYC).", "r²SCAN+rVV10 single point on a slab in our DFT code, with a search for lower electronic states, 2 runs (80 to 83 atoms): 156 to 261 s each on 16 vCPUs (AMD EPYC).", "optB88-vdW single point on a slab in our DFT code, with a search for lower electronic states, 2 runs (80 to 83 atoms): 54 to 117 s each on 16 vCPUs (AMD EPYC, Intel Xeon).", "RPBE single point on a slab in our DFT code, with a search for lower electronic states, 2 runs (80 to 83 atoms): 37 to 59 s each on 16 vCPUs (AMD EPYC).", "searches for saddles and their ends with a learned potential, and not DFT (83 atoms): 19 s on one shared H100.", "rev-vdW-DF2 force constants of an adsorbate by finite differences in our DFT code (83 atoms): 400 s on 16 vCPUs (AMD EPYC)."]}